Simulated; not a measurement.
{"formula": "ZnInAsTe", "space_group": "R3m", "property": "Seebeck coefficient against doping and temperature", "of": {"carriers": "electrons"}, "method": {"name": "Boltzmann equation at a constant relaxation time, on r²SCAN's bands with spin–orbit coupling and without rVV10", "program": "The DFT code and BoltzTraP2 26.3.1", "known_error": "In our tests on 18 doped crystals with gaps under 1 eV in r²SCAN, it missed 76 measured coefficients by 24 μV/K in the median, and nine in ten by under 100."}, "notes": ["BoltzTraP2 interpolated the bands from 187 k-points that symmetry leaves distinct, and misses further points near the edges by about 2 meV.", "The undoped values hang on the gap, and the coefficient above all on the assumption that electrons and holes have the same relaxation time. At 300 and 600 K they hold only for a perfect crystal, since a real one's defects can outnumber so few carriers. At 300 K the coefficient can be tens of μV/K off, since the sums count no state over 18 kT from the Fermi level.", "Each mass is that of one parabolic band with as many electrons and the same conductivity or Seebeck coefficient. Those are of the electrons alone, and count the undoped crystal's own among them.", "The values without an axis are for grains of all orientations side by side.", "While one sign of carrier conducts, the coefficient depends on how the relaxation time changes with energy, and not on its length. The second set of values has scattering in proportion to the density of states, which in doped crystals missed measurements by more, nearly always falling short, and sometimes had the wrong sign.", "Doping only moves the Fermi level in the static crystal's bands, which is crude at 10²¹ per cm³. Phonon drag and polarons are left out, and whether the crystal can be so doped or so heated isn't calculated.", "The remaining notes are on the crystal's structure and ground state.", "Without spin–orbit coupling, a narrow gap in r²SCAN+rVV10 of a compound of Sb, Te, Hg or Tl can be too wide as well as too narrow.", "With spin–orbit coupling a gap in r²SCAN+rVV10 is usually too narrow, so it needn't be nearer the real one than the gap without."], "caution": "Some of these results are doubtful; see the notes after them.", "values": {"net_doping_per_cm3": [1e+18, 1e+19, 1e+20, 1e+21], "seebeck_coefficient_microvolt_per_K": {"300 K": [-143, -46, null, null], "600 K": [-230, -92, null, null], "900 K": [-246, -134, null, null]}, "seebeck_coefficient_with_scattering_by_density_of_states_microvolt_per_K": {"300 K": [-90, -11, null, null], "600 K": [-162, -31, null, null], "900 K": [-197, -57, null, null]}, "seebeck_coefficient_by_axis_microvolt_per_K": {"a": {"300 K": [-144, -48, null, null], "600 K": [-232, -94, null, null], "900 K": [-252, -138, null, null]}, "c": {"300 K": [-140, -43, null, null], "600 K": [-225, -85, null, null], "900 K": [-228, -123, null, null]}}, "conductivity_over_relaxation_time_1e18_per_ohm_m_s": {"300 K": [0.42, 2.9, null, null], "600 K": [0.37, 2.8, null, null], "900 K": [0.4, 2.6, null, null]}, "conductivity_over_relaxation_time_by_axis_1e18_per_ohm_m_s": {"a": {"300 K": [0.45, 3.2, null, null], "600 K": [0.4, 3.1, null, null], "900 K": [0.44, 2.9, null, null]}, "c": {"300 K": [0.36, 2.3, null, null], "600 K": [0.31, 2.2, null, null], "900 K": [0.33, 2.0, null, null]}}, "undoped_seebeck_coefficient_microvolt_per_K": {"300 K": -651, "600 K": -314, "900 K": -204}, "undoped_seebeck_coefficient_with_scattering_by_density_of_states_microvolt_per_K": {"300 K": -818, "600 K": -396, "900 K": -258}, "undoped_seebeck_coefficient_by_axis_microvolt_per_K": {"a": {"300 K": -668, "600 K": -330, "900 K": -220}, "c": {"300 K": -611, "600 K": -276, "900 K": -162}}, "undoped_conductivity_over_relaxation_time_1e18_per_ohm_m_s": {"300 K": 7e-05, "600 K": 0.024, "900 K": 0.21}, "undoped_conductivity_over_relaxation_time_by_axis_1e18_per_ohm_m_s": {"a": {"300 K": 7.4e-05, "600 K": 0.026, "900 K": 0.23}, "c": {"300 K": 6.2e-05, "600 K": 0.021, "900 K": 0.18}}, "undoped_carriers_of_each_sign_per_cm3": {"300 K": 140000000000000.0, "600 K": 5.5e+16, "900 K": 5.7e+17}, "fermi_level_above_the_conduction_band_bottom_eV": {"300 K": [0.05, 0.23, null, null], "600 K": [0.01, 0.21, null, null], "900 K": [-0.04, 0.18, null, null]}, "conductivity_mass_in_electron_masses": {"300 K": [0.067, 0.096, null, null], "600 K": [0.077, 0.1, null, null], "900 K": [0.09, 0.11, null, null]}, "seebeck_mass_in_electron_masses": {"300 K": [0.057, 0.072, null, null], "600 K": [0.062, 0.075, null, null], "900 K": [0.07, 0.081, null, null]}, "highest_power_factor_over_relaxation_time_1e10_W_per_m_K2_s": {"300 K": 0.86, "600 K": 2.4, "900 K": 4.9}, "doping_at_that_power_factor_per_cm3": {"300 K": 1e+18, "600 K": 5e+18, "900 K": 6e+19}, "seebeck_coefficient_at_that_power_factor_microvolt_per_K": {"300 K": -136, "600 K": -128, "900 K": -70}, "with_a_coefficient_of_at_least_100_microvolt_per_K": {"highest_power_factor_over_relaxation_time_1e10_W_per_m_K2_s": {"900 K": 4.7}, "doping_at_that_power_factor_per_cm3": {"900 K": 2e+19}, "seebeck_coefficient_at_that_power_factor_microvolt_per_K": {"900 K": -101}}, "gap_of_these_bands_eV": 0.5}, "structure": {"cell": {"a": 4.303, "c": 21.095}, "sites": [["Zn", "3a", 0, 0, 0], ["In", "3a", 0, 0, 0.4875], ["As", "3a", 0, 0, 0.1149], ["Te", "3a", 0, 0, 0.6227]], "relaxed_in": "r²SCAN+rVV10", "starting_structure": "a calculated one, made by putting other elements into a structure from the Materials Project or the Crystallography Open Database and relaxing it with the learned potential PET-OMat"}, "ground_state": {"method": "r²SCAN+rVV10", "program": "dft", "energy_above_hull_meV_per_atom": 10, "magnetic_order": "none"}, "notes_on_the_results": {"notes": ["The undoped crystal's own electrons and holes change the coefficient by 10 μV/K or more up to 10¹⁸ per cm³ at 900 K, and the second set's often at heavier doping and lower temperature too. Those values hang on the gap, and on giving electrons and holes the same relaxation time. r²SCAN usually makes a gap too narrow. HSE06 gives these bands a gap of 0.81 eV.", "The bands have a gap of 0.50 eV, against a gap of 0.68 eV without spin–orbit coupling.", "Within 0.3 eV of their bottom, the conduction bands have minima at Γ (one valley).", "A null Seebeck coefficient at one doping is where the Fermi level would lie over 0.5 eV beyond the gap, which wasn't calculated.", "The highest power factor is sought among the dopings of 10¹⁷ to 10²¹ per cm³ that give the coefficient the carriers' own sign, and leave the Fermi level within 0.5 eV of the gap. At 900 K it is still rising at one of those limits. At 900 K its coefficient is under 100 μV/K in size, so the carriers' own conduction of heat would leave a poor thermoelectric."]}, "run_times": {"this_property": ["r²SCAN single point, 2 runs (4 atoms): 5 s (108 k-points) and 6 s (392 k-points) on 4 vCPUs.", "r²SCAN single point with band energies, 4 runs (4 atoms, 196 k-points): from 8 s (bands at 12 k-points) to 19 s (bands at 150 k-points) on 4 vCPUs (Intel Xeon), summing to 45 s.", "r²SCAN+SOC single point with band energies, 2 runs (4 atoms, 196 k-points): 17 s (bands at 18 k-points) and 30 s (bands at 48 k-points) on 4 vCPUs (AMD EPYC).", "r²SCAN+SOC single point with band energies, 2 runs (4 atoms, 196 k-points): 11 s (bands at 68 k-points) and 15 s (bands at 81 k-points) on 16 vCPUs (AMD EPYC).", "BoltzTraP2, band interpolation and Boltzmann transport (4 atoms, 10 bands, 187 irreducible k-points): 15 s on 4 vCPUs (AMD EPYC).", "BoltzTraP2, band interpolation and search for valleys (4 atoms, 10 bands, 187 irreducible k-points): 13 s on 4 vCPUs (AMD EPYC).", "Together these used 16 vCPU-minutes."]}}